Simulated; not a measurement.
{"formula": "NiSnTaO6", "space_group": "P4_2nm", "property": "Mössbauer parameters", "of": {"nucleus": "119Sn"}, "method": {"name": "r²SCAN", "program": "dft", "known_error": "In our tests its isomer shifts missed 27 measured ones by 0.12 mm/s on average, and its splittings were typically a quarter off, and too large for tin(II)."}, "notes": ["The parameters are for atoms at rest. Velocities are for the γ ray of 23.87 keV. They are calculated without the U, on the structure and in the magnetic order that r²SCAN+U gave. The splitting has the sign of eQVzz, for the excited level's tabulated quadrupole moment Q of −132 mb (Stone, IAEA, INDC(NDS)-0833, 2021).", "The hyperfine field rests on the calculated magnetic order, leaves out its orbital and dipolar parts, and isn't given as a value. At Sb in Pd₂MnSb it was 15% too large (Phys. Rev. C 13, OSTI 7362589).", "The isomer shift is against CaSnO₃ or SnO₂, from the density at the nucleus by a straight line that is fitted to the measured shifts of 27 sites. How well it ranks similar crystals hasn't been tested.", "Spin–orbit coupling is left out, which can move the gradients at and beside Sn and Ta. In our tests it moved some heavy elements' by next to nothing, and Bi's in Bi₂Se₃ by over half.", "The gradients are those of the magnetic state, whose order, uneven filling of the orbitals or slight distortion can give a site a gradient or an asymmetry that the structure's symmetry forbids.", "The remaining notes are on the crystal's structure and ground state.", "In our tests on oxides, the gap in r²SCAN with a U missed measured ones by 0.5 eV on average, and was about as often too wide as too narrow.", "r²SCAN+U can choose the wrong magnetic order, or give one to a crystal that really has none."], "caution": "The crystal's structure or ground state is in some doubt; see the notes after the results.", "values": {"sites": {"Sn": {"isomer_shift_mm_per_s": 0.1, "quadrupole_splitting_mm_per_s": 0.53, "Vzz_1e21_V_per_m2": -6.24, "asymmetry": 0.32, "Vzz_axis": "along c", "contact_hyperfine_field_T": null}}}, "structure": {"cell": {"a": 4.704, "c": 9.103}, "sites": [["Ni", "2a", 0, 0, 0], ["Sn", "2a", 0, 0, 0.3329], ["Ta", "2a", 0, 0, 0.6646], ["O", "4c", 0.1877, 0.1877, 0.8354], ["O", "4c", 0.1951, 0.1951, 0.1599], ["O", "4c", 0.1965, 0.1965, 0.5067]], "relaxed_in": "r²SCAN+U (U = 2.4 eV on Ni)", "starting_structure": "a calculated one from the Alexandria database"}, "ground_state": {"method": "r²SCAN+U", "program": "dft", "energy_above_hull_meV_per_atom": 105, "magnetic_order": "ferromagnetic"}, "notes_on_the_results": {"notes": ["At Sn the calculation gives a contact hyperfine field of +7.6 T, counted as positive along the crystal's net spin moment.", "By Löwdin's projections, Sn's valence shell holds 0.81 s and 1.45 p electrons, of which the p orbital along the axis of Vzz holds 0.49 electrons, and the two across it 0.48 each on average. These counts move charge from anions to cations, so they compare only between sites with like neighbours, and to about 0.03 electron. In our tests an imbalance of under 0.2 electron followed the gradient poorly. In a few test crystals an s electron was worth about +3.6 mm/s of shift, and a p electron −0.4.", "The remaining notes are on the crystal's structure and ground state.", "The electrons with a U may settle in several states, and this is the lowest that a search found in this cell."]}, "run_times": {"this_property": ["r²SCAN single point, 3 runs (18 atoms, spin-polarised): from 35 s (75 k-points) to 94 s (192 k-points) on 4 vCPUs (AMD EPYC), summing to 3.4 min.", "r²SCAN single point with electric field gradients (18 atoms, 192 k-points, spin-polarised): 68 s on 4 vCPUs (AMD EPYC).", "Together these used 18 vCPU-minutes."]}}